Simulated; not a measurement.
{"formula": "AgInSe2", "space_group": "R-3m", "property": "Raman spectrum", "method": {"name": "harmonic modes at Γ, from force constants by perturbation theory in r²SCAN", "program": "The DFT code, with our own scripts for the modes and their symmetries", "known_error": "In our tests on 8 metals, half of 23 measured Raman lines were met within 2.1%, but three were 13 to 15% off."}, "notes": ["The lines' areas aren't calculated.", "The k-points can move a metal's low modes far: in our tests a denser mesh raised one by half in one metal, and made a large imaginary one real in another.", "The remaining notes are on the crystal's structure and ground state.", "A real form can lie above another if it is made at high pressure or temperature. DFT can also misrank two forms, as r²SCAN puts rutile above anatase, and hcp Co above bcc.", "r²SCAN puts Cu's and Ag's filled d levels too high, so such a compound's gap is typically 0.6 to 1.1 eV too narrow, and can close."], "caution": "Some of these results are doubtful; see the notes after them.", "structure": {"cell": {"a": 3.964, "c": 19.891}, "sites": [["Ag", "3a", 0, 0, 0], ["In", "3b", 0, 0, 0.5], ["Se", "6c", 0, 0, 0.2464]], "relaxed_in": "r²SCAN", "starting_structure": "a calculated one from the Materials Project"}, "values": {"lines_allowed_by_symmetry": 2, "strongest_line_cm-1": null, "strongest_line_percent_of_area": null, "strongest_line_efficiency_1e-9_per_cm_per_sr": null, "total_efficiency_1e-9_per_cm_per_sr": null, "lines": [{"frequency_cm-1": 38, "symmetry": "Eg", "kinetic_energy_and_motion": "Se 100%"}, {"frequency_cm-1": 161, "symmetry": "A1g", "kinetic_energy_and_motion": "Se 100%"}], "optical_modes_by_where_symmetry_allows_them": {"Raman": "A1g + Eg", "infrared": "2A2u + 2Eu"}}, "ground_state": {"method": "r²SCAN", "program": "dft", "energy_above_hull_meV_per_atom": 66, "magnetic_order": "none"}, "notes_on_the_results": {"notes": ["In r²SCAN the crystal has no gap, so any laser would be in resonance.", "A separate calculation of its harmonic spectrum, by frozen waves, found no imaginary mode at its own wavevectors.", "The remaining notes are on the crystal's structure and ground state.", "The crystal lies 66 meV per atom above another structure of this formula, a measured one (COD 1509409) in space group I-42d."]}, "run_times": {"this_property": ["r²SCAN DFPT Γ-point phonons with their ground state (4 atoms, 2,704 k-points): 6.6 min on 16 vCPUs (AMD EPYC)."]}}